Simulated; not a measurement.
{"formula": "Ca2(BO3)Cl", "space_group": "P2_1/c", "property": "lattice thermal conductivity", "of": {"temperature_K": 300}, "method": {"name": "the phonons' Boltzmann equation with three-phonon, four-phonon and isotope scattering, and wave-like tunnelling between branches, on forces from r²SCAN", "program": "The DFT code, phono3py 4.13 and FourPhonon 1.3, with our own scripts for the force constants", "known_error": "In our test of r²SCAN near 300 K on 44 crystals that are bonded in three dimensions, it lay typically 13% above single crystals' measured values and 50% above polycrystals', and one in ten was off by a factor of 2."}, "notes": ["The conductivity is a mean over directions, for the perfect lattice as it is at 0 K, whether or not that survives to this temperature.", "The force constants were fitted to the forces in 70 randomly displaced supercells, with Born charges found by perturbation theory with r²SCAN.", "The strongest bonds set the cubic forces' share, which says little of a loosely held atom.", "The carriers' medians are weighted by the heat that each mode carries, and that of the free path needn't be the product of the other two. These medians follow whichever modes still carry the heat, so more scattering can raise them.", "Branches are counted from the lowest at each wavevector.", "The phonons' mesh has 195 wavevectors, and a listed mode's share of the heat is that of all its equivalent wavevectors together. The modes nearest Γ also stand for the longer waves that the mesh misses, so their shares, and those of the lowest frequencies, depend on the mesh.", "Tunnelling between branches is in the conductivity, and is left out of the shares of the heat and of the medians.", "An element's sites are numbered in the order in which the structure lists them.", "Wavevectors q are in the reciprocal axes of the conventional cell.", "The remaining notes are on the crystal's structure and ground state.", "The gap in r²SCAN is typically 20 to 30% too narrow, by our tests."], "values": {"conductivity_W_per_m_K": 3.7, "conductivity_by_axis_W_per_m_K": {"a": 4.0, "b": 3.9, "c": 3.2}, "isotopically_pure_conductivity_W_per_m_K": 3.8, "conductivity_in_100_nm_grains_W_per_m_K": 2.9, "conductivity_by_axis_within_one_100_nm_grain_W_per_m_K": {"a": 3.2, "b": 3.0, "c": 2.4}, "frequency_below_which_heat_is_carried_in_100_nm_grains_cm-1": {"50%": 79, "90%": 196}, "percent_of_heat_by_the_lowest_three_branches_in_100_nm_grains": 51, "lattice_thermal_diffusivity_mm2_per_s": 1.8, "isochoric_heat_capacity_MJ_per_m3_K": 2.03, "heat_carriers": {"median_free_path_nm": 20, "median_speed_km_per_s": 3.1, "median_lifetime_ps": 6.1, "percent_of_heat_capacity_that_carries_half_the_heat": 1.2}, "frequency_below_which_heat_is_carried_cm-1": {"50%": 70, "90%": 176}, "percent_of_heat_by_frequency_cm-1": {"0 to 25": 3, "25 to 50": 27, "50 to 75": 24, "75 to 100": 19, "100 to 125": 8, "125 to 150": 5, "150 to 175": 4, "175 to 200": 3, "200 to 225": 2, "225 to 250": 1, "over 250": 4}, "percent_of_heat_by_branch": {"1": 23, "2": 22, "3": 13, "4": 9, "5": 8, "6": 2, "7 to 84": 23}, "modes_that_carry_the_most_heat": [{"branch": 2, "at": "q = (0, 0, 1/3)", "equivalent_wavevectors": 2, "frequency_cm-1": 35, "speed_km_per_s": 3.8, "lifetime_ps": 32, "percent_of_heat": 3.2}, {"branch": 2, "at": "q = (1/13, 1/5, 0)", "equivalent_wavevectors": 4, "frequency_cm-1": 37, "speed_km_per_s": 3.8, "lifetime_ps": 23, "percent_of_heat": 3.0}, {"branch": 3, "at": "q = (0, 1/5, 0)", "equivalent_wavevectors": 2, "frequency_cm-1": 54, "speed_km_per_s": 6.7, "lifetime_ps": 10, "percent_of_heat": 2.5}, {"branch": 1, "at": "q = (1/13, 0, 0)", "equivalent_wavevectors": 2, "frequency_cm-1": 20, "speed_km_per_s": 3.1, "lifetime_ps": 59, "percent_of_heat": 2.5}, {"branch": 5, "at": "q = (0, 1/5, 1/3)", "equivalent_wavevectors": 4, "frequency_cm-1": 79, "speed_km_per_s": 5.4, "lifetime_ps": 8.0, "percent_of_heat": 2.4}, {"branch": 1, "at": "q = (1/13, 1/5, 0)", "equivalent_wavevectors": 4, "frequency_cm-1": 33, "speed_km_per_s": 3.2, "lifetime_ps": 26, "percent_of_heat": 2.4}, {"branch": 3, "at": "q = (1/13, 0, 0)", "equivalent_wavevectors": 2, "frequency_cm-1": 36, "speed_km_per_s": 5.4, "lifetime_ps": 18, "percent_of_heat": 2.3}, {"branch": 4, "at": "q = (0, 0, 1/3)", "equivalent_wavevectors": 2, "frequency_cm-1": 58, "speed_km_per_s": 5.7, "lifetime_ps": 9.2, "percent_of_heat": 2.1}], "heat_capacity_weighted_anharmonic_linewidth_percent_of_frequency": 1.7, "cubic_forces_at_classical_thermal_displacements_percent_of_harmonic": 14, "four_phonon_percent_of_heat_carrying_phonons_scattering": 9, "tunnelling_percent_of_conductivity": 10}, "structure": {"cell": {"a": 3.937, "b": 8.69, "c": 12.383, "beta": 100.43}, "sites": [["Ca", "4e", 0.1703, 0.1205, 0.1169], ["Ca", "4e", 0.2049, 0.6179, 0.1389], ["B", "4e", 0.2095, 0.1337, 0.8442], ["O", "4e", 0.0166, 0.1403, 0.9273], ["O", "4e", 0.2761, 0.2299, 0.2954], ["O", "4e", 0.3013, 0.5098, 0.3117], ["Cl", "4e", 0.3033, 0.6267, 0.9119]], "relaxed_in": "r²SCAN", "starting_structure": "a measured one from the Crystallography Open Database"}, "ground_state": {"method": "r²SCAN", "program": "dft", "energy_above_hull_meV_per_atom": 0, "magnetic_order": "none"}, "notes_on_the_results": {"notes": ["The conductivity would be 10% higher without four-phonon scattering, and 1% lower in the relaxation-time approximation.", "Our own correction for the longest sound waves, which phono3py's mesh samples poorly, gives 14% of the conductivity.", "The grains' walls are taken to scatter every phonon. The conductivity in grains includes 0.38 W/(m K) of tunnelling, which was calculated again with the walls' scattering added to the modes' widths. The values by axis within one grain include tunnelling.", "Tunnelling isn't calculated again for the mean values without four-phonon scattering and with one isotope of each element, but is held at 0.37 W/(m K).", "By the fitted force constants, the lowest optical mode at Γ is 60 cm⁻¹, moving the atoms mostly along a, with 50% of its kinetic energy on Ca (28% on Ca2 and 22% on Ca1), 28% on O (10% on O2) and 15% on Cl; and the lowest mode of the waves that double the cell, at q = (0, 0, 1/2), is 38 cm⁻¹, moving the atoms mostly along a, with 47% of its kinetic energy on Ca (24% on Ca2 and 23% on Ca1), 28% on O and 19% on Cl. Under 40 cm⁻¹ the fit can be off by tens of cm⁻¹, and can hide a weak instability. A mode can be low because its atoms are heavy, so these shares needn't show which atom is held most loosely.", "A separate calculation of its harmonic spectrum, by frozen waves, found no imaginary mode at its own wavevectors."]}, "run_times": {"this_property": ["Drawing of randomly displaced supercells: 4 s on 4 vCPUs (AMD EPYC).", "r²SCAN single point, 62 runs: from 8 s (112 atoms, 2 k-points) to 30 s (140 atoms, 4 k-points) on 16 vCPUs (AMD EPYC), summing to 16 min.", "r²SCAN single point, 12 runs (84 atoms, 2 k-points): 20 to 28 s each on 4 vCPUs (AMD EPYC), summing to 5.1 min.", "r²SCAN DFPT permittivity and Born charges with their ground state (28 atoms, 24 k-points, further k-points of its own for the field's response): 19 s on 16 vCPUs (AMD EPYC).", "phono3py and FourPhonon, phonon Boltzmann transport with three-phonon scattering and randomly sampled four-phonon processes, after a fit of force constants to given forces (28 atoms, 195 three-phonon q-points): 11 min on 16 vCPUs (AMD EPYC).", "Together these used 7.5 vCPU-hours."]}}